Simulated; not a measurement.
{"formula": "Sr3Mg2Cu2As4", "space_group": "P-3m1", "property": "point defect", "of": {"defect": "Cu on Mg's site"}, "method": {"name": "DD-RSH-CAM supercell at one k-point, with the atoms held where r²SCAN left them after a search in PBEsol, and corrected for its size", "program": "VASP 6.6.1, with our DFT code for the band gap and the permittivities, and pydefect 0.10.1 for the correction"}, "notes": ["Charges from +1 to −3 were calculated, in a supercell of 77 atoms whose images lie 11.4 Å apart. There, at one mean-value k-point, away from Γ, VASP relaxed 17 defect structures with PBEsol, and then, with r²SCAN, the best at each charge that the defect held. A relaxation stops, often at its first step in the second functional, once it is predicted to gain under 4 meV more in the first or 8 meV in the second, and that gain is counted. One that runs out of steps may have up to 50 meV left. The size correction (after Kumagai and Oba) uses a static permittivity of 15.8 to 16.1 by axis.", "VASP then ran DD-RSH-CAM on two of the defect's structures and on the perfect cell, with the atoms held. Those are the states that were stable in r²SCAN or might become so, with any other spin that lay lowest in PBEsol but that neither of the two could hold, and the hybrid hasn't tested any other charge. The valence-band top is the perfect cell's highest level, moved by r²SCAN's step from its k-point to the true top, and the gap of 1.1 eV is DD-RSH-CAM's by our DFT code. DD-RSH-CAM's share of exact exchange falls from 100% at short range to 10% at long range, which is the inverse of the crystal's electronic permittivity, and is half way between at 0.4 Å. In our tests DD-RSH-CAM gives Cu₂O its measured gap, but makes those of CuCl, CuBr and CuI 0.5 to 0.8 eV too wide.", "Where Cu has a partly filled d or f shell, its levels are less sure, since its structures and spins come from semilocal functionals, and a hybrid too can misplace such a shell.", "Only the nearest neighbours are listed, so longer bonds may be left out.", "A shallow level's depth isn't the hybrid's own, since the model takes its mass and permittivity from the study in r²SCAN."], "caution": "Some of these results are doubtful; see the notes after them.", "structure": {"cell": {"a": 4.317, "c": 15.979}, "sites": [["Sr", "1a", 0, 0, 0], ["Sr", "2c", 0, 0, 0.265], ["Mg", "2d", "1/3", "2/3", 0.4405], ["Cu", "2d", "1/3", "2/3", 0.867], ["As", "2d", "1/3", "2/3", 0.1325], ["As", "2d", "1/3", "2/3", 0.6113]], "relaxed_in": "r²SCAN", "starting_structure": "a calculated one from the Alexandria database"}, "values": {"host_band_gap_eV": 1.13, "stable_charges": [0, -1], "transition_levels": [{"charges": "0/-1", "above_valence_band_eV": 0.02, "below_conduction_band_eV": 1.12, "kind": "shallow acceptor"}]}, "ground_state": {"method": "r²SCAN", "program": "our DFT code", "energy_above_hull_meV_per_atom": 7, "magnetic_order": "none"}, "notes_on_the_results": {"notes": ["As the Fermi level rises through the gap, the defect's charge goes from 0 to −1. (0/−1) is shallow: no deeper state of its hole was found, and a hydrogen-like model with a calculated band mass of 0.3 free-electron masses binds it by roughly 0.016 eV. No positive state was found to be stable in the gap.", "Counting from the valence-band top, the study from r²SCAN's energies, in HSE06's gap of 1.0 eV, has (0/−1) shallow, about 0.016 eV from the valence-band top by a hydrogen-like model.", "At a charge of −1, it has 3 As at 2.48 Å and 3 Mg at 3.22 Å, where Mg had 4 As at 2.63 to 2.73 Å and 3 Mg at 3.14 Å (of which 1 As is now 3.32 Å away), and lies 0.4 Å off the site.", "In DD-RSH-CAM some of the charge is in a band at a charge of 0, so that state is left out.", "These further numbers aren't settled. A state at a charge of 0 isn't counted, since some of the charge is in a band. If it is counted, then by DD-RSH-CAM's own states, at 0 and −1, (0/−1) lies 0.07 eV inside the valence band. The energy of so spread a hole depends on the cell. At its one k-point, the perfect crystal's highest filled level lies 0.38 eV below the valence-band top, and the hole gains up to 0.15 eV by exchange with itself.", "The remaining notes are on the crystal's structure and ground state.", "At its size, the gap in r²SCAN is typically 20 to 40% too narrow, by our tests, and can be under half the real one."], "on_the_method": {"known_error": "This sort of defect wasn't checked systematically, but donors' levels deeper than 0.1 eV were 0.4 eV from measured ones on average, and anion vacancies' 0.2 eV."}}, "run_times": {"this_property": ["Our DFT code, r²SCAN DFPT permittivity and Born charges with their ground state (11 atoms, 98 k-points, 242-point k-mesh for the density and further k-points of its own for the field's response): 90 s on 16 vCPUs (AMD EPYC).", "Our DFT code, RPA@r²SCAN dielectric matrix at one q-point with its ground state (11 atoms, 4 k-points, 1,076 empty bands, 150 eV screening cutoff): 23 s on 16 vCPUs (AMD EPYC).", "Our DFT code, DD-RSH-CAM single point (11 atoms, 98 k-points): 80 s on 16 vCPUs (AMD EPYC).", "Our DFT code, DD-RSH-CAM's screened stand-in single point with band energies, 2 runs (11 atoms, 98 k-points, bands at 1 k-point): 93 s to 1.9 min each on 16 vCPUs (AMD EPYC).", "Our DFT code, r²SCAN single point (11 atoms, 54 k-points): 9 s on 4 vCPUs (AMD EPYC).", "Our DFT code, HSE06 single point with band energies, 2 runs (11 atoms, 98 k-points, bands at 1 k-point): 71 to 73 s each on 16 vCPUs (AMD EPYC).", "Our DFT code, r²SCAN single point with band energies (11 atoms, 98 k-points, bands at 4 k-points): 9 s on 4 vCPUs (AMD EPYC).", "Our DFT code, r²SCAN DFPT Γ-point phonons, permittivity and Born charges with their ground state (11 atoms, 98 k-points, 242-point k-mesh for the density and further k-points of its own for the field's response): 2.4 min on 16 vCPUs (AMD EPYC).", "pydefect, finite-size charge corrections, 16 runs: 2 to 3 s each on 4 vCPUs, summing to 44 s.", "Its runs, timed or not, include those on the perfect crystal, and the semilocal search for the defect's structures."]}}